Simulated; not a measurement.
{"formula": "U2Ni2Sn", "space_group": "P4/mbm", "property": "relaxed structure and formation energy", "method": {"name": "r²SCAN", "program": "dft", "known_error": "On compounds of Pa to Cm in our tests, with or without rVV10, it missed over 50 measured formation enthalpies by 0.07 to 0.08 eV per atom and 147 volumes by 2.2% on average."}, "notes": ["DFT took every step of the relaxation. No distortion of lower symmetry was looked for, except any that an order of spins or orbitals brings, so the crystal may be unstable against one.", "The values with spin–orbit coupling rest on a further run, with no atom moved and the spins started along c. All the others leave it out. With Pa to Cm we haven't tested the coupling's effect on the formation energy against measurement, and it can differ much between functionals and between programs.", "The hull is built from a list of measured and predicted phases of these elements, in the same method. Most of those were relaxed by a learned potential and then loosely by DFT, which in a few left the potential's cell as it was.", "In our tests the cohesive energies of 22 transition metals missed by 0.4 eV per atom on average, and a compound carries its elements' errors in proportion.", "In our tests the cohesive energies of Th to Cm missed by up to 1 eV per atom.", "The states at the Fermi level are averaged over about 0.1 eV.", "r²SCAN puts grey tin, the reference for Sn, about 0.1 eV per atom too far below white tin, the metal (against the real difference in Mehl et al., arXiv:2010.07168). So a metal's formation energy can be about 0.1 eV too high for each Sn atom, as our fit to measured intermetallics also finds, with a wide scatter. That changes its energy above the hull only where elemental Sn is a competing phase.", "A partly filled 5f shell has several states in r²SCAN, and a calculation can end in one that is up to 0.1 eV per atom above the lowest, with another gap and another ranking of the magnetic orders. In our tests, r²SCAN's volumes for metals with moments on uranium ran from 4% too small to 7% too large.", "The moments on uranium are the spins alone, without the orbital moment, which opposes the spin and is usually as large or larger. The real moments on uranium, and their order, may be quite different, and in many such metals they vanish.", "Uranium has no stable isotope, so this crystal is radioactive.", "DFT can miss strong correlation in the 5f bands of uranium, so the real states at the Fermi level may be quite different.", "r²SCAN can give a metal moments that are too large, or that the real one lacks, and can choose the wrong order."], "caution": "Some of these results are doubtful; see the notes after them.", "values": {"formation_energy_eV_per_atom": -0.271, "energy_above_hull_meV_per_atom": 67, "cohesive_energy_eV_per_atom": 4.97, "band_gap_eV": 0.0, "states_at_fermi_level_per_eV_per_atom": 0.8, "unenhanced_sommerfeld_coefficient_mJ_per_K2_per_mol_of_atoms": 1.88, "density_g_per_cm3": 12.02, "volume_Å3_per_atom": 19.68, "magnetic_order": "antiferromagnetic", "kind_of_order_is_decided_in_this_method": true, "net_moment_μB_per_formula_unit": 0.0, "formation_energy_with_spin_orbit_eV_per_atom": -0.3, "band_gap_with_spin_orbit_eV": 0.0, "states_at_fermi_level_with_spin_orbit_per_eV_per_atom": 0.96, "dimensions_of_bonding": 3, "is_polar": false, "nearest_neighbours_Å": {"Ni–Ni": 2.58, "U–Ni": 2.77, "Ni–Sn": 2.92}, "neighbours": {"U": "6 Ni (2 at 2.77 and 4 at 2.87 Å), 4 Sn at 3.27 Å and 3 U (2 at 3.62 and 1 at 3.64 Å)", "Ni": "1 Ni at 2.58 Å, 6 U (2 at 2.77 and 4 at 2.87 Å) and 2 Sn at 2.92 Å", "Sn": "4 Ni at 2.92 Å, 8 U at 3.27 Å and 2 Sn at 3.62 Å"}, "lowest_mixture_of_other_formulas": [{"formula": "UNiSn", "space_group": "F-43m", "share_of_atoms": 0.6, "formation_energy_eV_per_atom": -0.366, "structure_is_from": "the Materials Project"}, {"formula": "UNi", "space_group": "Fd-3m", "share_of_atoms": 0.4, "formation_energy_eV_per_atom": -0.295, "structure_is_from": "Alexandria"}], "energy_above_that_mixture_meV_per_atom": 67}, "measured": ["Measured: Sommerfeld coefficient 37.4 mJ/(K² mol of atoms) (from 7 to 17 K, from the heat capacity, on a single crystal).", "Measured: band gap 0 eV (a metal, no gap)."], "structure": {"cell": {"a": 7.374, "c": 3.619}, "sites": [["U", "4g", 0.1747, 0.6747, 0], ["Ni", "4h", 0.3762, 0.8762, 0.5], ["Sn", "2b", 0, 0, 0.5]], "relaxed_in": "r²SCAN", "before_relaxation": {"source": "a calculated one from the Materials Project", "space_group": "P4/mbm", "cell": {"a": 7.094, "c": 3.859}, "sites": [["U", "4g", 0.1622, 0.6622, 0], ["Ni", "4h", 0.3679, 0.8679, 0.5], ["Sn", "2b", 0, 0, 0.5]]}}, "notes_on_the_results": {"notes": ["Started from a learned potential's guess instead, DFT relaxes the crystal into another form, which isn't clearly lower.", "The formation energy is relative to α-U, ferromagnetic fcc Ni and grey Sn.", "Another structure of this formula, in space group P4/mbm too, with much the same sites but 4% smaller in volume, lies 34 meV per atom above the crystal.", "The pattern of the opposed spins is in doubt, since the order that was lowest in rougher runs seems to lack a change of structure by which the ground state gained.", "Spin–orbit coupling's change in the states at the Fermi level is so large that it may come from a sharp peak in the density of states, and is then unreliable."]}, "run_times": {"relaxation_and_ground_state": ["r²SCAN single point, 15 runs (10 atoms): from 32 s (250 k-points, light settings) to 6.5 min (216 k-points, spin-polarised, light settings) on 4 vCPUs (AMD EPYC), summing to 37 min.", "r²SCAN single point, 25 runs (spin-polarised): from 33 s to 15 min (both of those: 20 atoms, 108 k-points, light settings) on 16 vCPUs (AMD EPYC), summing to 55 min.", "r²SCAN relaxation, 8 runs (spin-polarised): from 79 s (10 atoms, 192 k-points, 5 steps) to 14 min (10 atoms, 180 k-points, 8 steps) on 16 vCPUs (AMD EPYC), summing to 39 min.", "r²SCAN relaxation (10 atoms, 72 k-points, spin-polarised, 5 steps): 2.2 min on 4 vCPUs (AMD EPYC).", "r²SCAN relaxation (20 atoms, 256 k-points, spin-polarised, 4 steps): 30 min on 32 vCPUs (AMD EPYC).", "r²SCAN relaxation, with its SCF unconverged (20 atoms, 256 k-points, spin-polarised): 5.6 min on 16 vCPUs (AMD EPYC).", "r²SCAN single point with band energies (20 atoms, 256 k-points, bands at 107 k-points, spin-polarised): 3.5 min on 16 vCPUs (AMD EPYC).", "r²SCAN single point with density of states (20 atoms, 45 k-points, 360-point k-mesh for the density of states, spin-polarised): 58 s on 16 vCPUs (AMD EPYC).", "r²SCAN+SOC single point with density of states (20 atoms, 45 k-points, 360-point k-mesh for the density of states): 18 min on 16 vCPUs (AMD EPYC).", "Together these used 51 vCPU-hours."]}}